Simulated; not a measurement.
{"formula": "KGdNb6Cl18", "space_group": "R3", "property": "magnetic ordering temperature, exchange couplings and magnons", "method": {"name": "r²SCAN+rVV10 fit to collinear orders' energies, with a classical Monte Carlo", "program": "The DFT code and UppASD 6.0.2", "known_error": "Our tests had too few crystals with such spins to give its error."}, "notes": ["These values belong to the calculated collinear order, which may well not be the real one, and another order would have others.", "The couplings are from the energies of collinear orders, with the relaxed crystal held. 6 runs were made, in cells of up to 52 atoms. The k-meshes have 8 to 16 points.", "The remaining notes are on the crystal's structure and ground state.", "The gap of a halide in r²SCAN+rVV10 is typically 25 to 35% too narrow, by our tests.", "r²SCAN+rVV10 can choose the wrong magnetic order, or give one to a crystal that really has none."], "caution": "Some of these results are doubtful; see the notes after them.", "structure": {"cell": {"a": 9.247, "c": 25.455}, "sites": [["K", "3a", 0, 0, -0.0007], ["Gd", "3a", 0, 0, 0.2765], ["Nb", "9b", 0.0379, 0.1975, 0.8244], ["Nb", "9b", 0.1749, 0.7058, 0.3981], ["Cl", "9b", 0.0354, 0.2526, 0.2177], ["Cl", "9b", 0.0457, 0.2331, 0.6675], ["Cl", "9b", 0.0571, 0.2454, 0.4451], ["Cl", "9b", 0.1177, 0.7062, 0.0047], ["Cl", "9b", 0.145, 0.7228, 0.7772], ["Cl", "9b", 0.1456, 0.7117, 0.555]], "relaxed_in": "r²SCAN+rVV10", "starting_structure": "a calculated one from the Materials Project"}, "values": {"curie_temperature_K": null}, "ground_state": {"method": "r²SCAN+rVV10", "program": "dft", "energy_above_hull_meV_per_atom": 0, "magnetic_order": "ferromagnetic", "kind_of_order_is_decided_in_this_method": false}, "notes_on_the_results": {"notes": ["The fit is too poor for any of the figures below to be given as a value. Such a misfit comes from couplings of more than two spins, from orbitals that are filled differently in different orders, or from longer couplings than could be fitted.", "They are fitted to E = −Σ J e·e over pairs of unit vectors, so a positive J favours parallel spins. There are 2 couplings, out to 10.0 Å, which take in those of longer bonds. Of the couplings, 1 is too small to tell from none, and taken as none. The fit misses the energies by 0.00 meV per spin, where those energies span 0.00 meV per spin. The spins are Gd 7.0 μB, by the orders' net moments.", "No coupling reaches 0.01 meV, so its spins are as good as free, and there are no values.", "The remaining notes are on the crystal's structure and ground state.", "The magnetic order is undecided, since the lowest states are too close to rank with confidence. The spins lie 9.2 Å or more apart and hardly couple, so they would be paramagnetic at all but the lowest temperatures."]}, "run_times": {"this_property": ["r²SCAN+rVV10 single point, 6 runs (52 atoms, spin-polarised): from 11 s (16 k-points) to 23 s (12 k-points) on 16 vCPUs (AMD EPYC), summing to 1.7 min."]}}